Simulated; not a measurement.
{"formula": "VO2", "space_group": "Pca2_1", "property": "band gap and magnetic moments under pressure", "method": {"name": "r²SCAN+U (U = 1 eV on V), from cells of slightly less and more volume with the shape and atoms relaxed, at 0 K", "program": "dft", "known_error": "In our tests of r²SCAN on nine mostly stiff crystals without moments, the gap's dE/d ln V was on average 1.0 eV from the measured one and its dE/dP 7 meV per GPa, though a soft crystal's error per GPa can be many times that, and those tests say nothing of a magnet's slopes."}, "notes": ["The remaining notes are on the crystal's structure and ground state.", "r²SCAN+U can choose the wrong magnetic order, or give one to a crystal that really has none.", "A U can give moments to a compound with one d electron that really has none, as it does the metal SrVO₃, and VO₂, whose ions really pair.", "With a U, an order of the d orbitals can distort a crystal far more than it really does."], "structure": {"cell": {"a": 5.36, "b": 4.473, "c": 4.896}, "sites": [["V", "4a", 0.0823, 0.249, 0], ["O", "4a", 0.1143, 0.479, 0.3475], ["O", "4a", 0.1305, 0.0269, 0.6713]], "relaxed_in": "r²SCAN+U (U = 1 eV on V)", "starting_structure": "a calculated one from the Open Quantum Materials Database"}, "values": {"gap_slope_with_pressure_meV_per_GPa": -10.0, "gap_slope_with_log_volume_eV": 2.34, "least_direct_gap_slope_with_log_volume_eV": 2.52, "log_moment_slope_with_log_volume": 0.56, "hydrostatic_bulk_modulus_GPa": 234}, "measured": ["Measured on VO2 (monoclinic M1, P21/c): bulk modulus 194 GPa (single crystal, 300 K, single-crystal XRD equation of state).", "Measured on VO2 (monoclinic M1, P21/c): bulk modulus 213 GPa (300 K, high-pressure powder XRD)."], "ground_state": {"method": "r²SCAN+U", "program": "dft", "energy_above_hull_meV_per_atom": 0, "band_gap_eV": 0.59, "magnetic_order": "ferromagnetic"}, "notes_on_the_results": {"notes": ["With 2% less and more volume (steps of 0.02 in ln V), and the shape and atoms relaxed, in the same magnetic order, the pressure changes by +4.92 and −4.44 GPa, which is a bulk modulus of 234 GPa. Each 1% of volume changes a by 0.37%, b by 0.33% and c by 0.30%.", "The r²SCAN+U gap changes by −45 meV when squeezed and by +48 meV when stretched, so dE/d ln V is 2.34 eV and dE/dP is −10.0 meV per GPa.", "The least direct gap changes by −49 meV when squeezed and by +52 meV when stretched, so its dE/d ln V is 2.52 eV and its dE/dP is −10.8 meV per GPa.", "The integral of the spin density's size, which is 0.44 μB per atom, changes by −1.12% when squeezed and by +1.14% when stretched, so d ln m/d ln V is 0.56. The net moment doesn't change.", "The remaining notes are on the crystal's structure and ground state.", "The crystal's relaxation began in space group Pbcn with 12 atoms in the primitive cell, and didn't keep that symmetry."]}, "run_times": {"this_property": ["r²SCAN+U relaxation in a fixed cell, 6 runs (12 atoms, 300 k-points, spin-polarised): from 14 s (1 step) to 65 s (6 steps) on 16 vCPUs (AMD EPYC), summing to 3.5 min.", "r²SCAN+U single point with band energies, 3 runs (12 atoms, 300 k-points, spin-polarised): from 13 s (bands at 61 k-points) to 18 s (bands at 60 k-points) on 16 vCPUs (AMD EPYC), summing to 44 s.", "Together these used 67 vCPU-minutes."]}}